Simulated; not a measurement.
{"formula": "C20H18OS", "space_group": "P2_1", "property": "relaxed structure and formation energy", "method": {"name": "r²SCAN+rVV10", "program": "dft", "known_error": "On molecular and organic crystals with hydrogen in our tests, none with a Hubbard U, it put 14 formation energies 0.1 eV per atom below their measured enthalpies, and made volumes 5% too small, on average. Its competing phases and elements may have used any of our builds. Put on one zero, their energies agreed within 0.13 meV per atom in nine of ten, but about one magnetic run in fifty ended in another state."}, "notes": ["The hull is built from a list of measured and predicted phases of these elements, in the same method. Most of those were relaxed by a learned potential and then loosely by DFT, which in a few left the potential's cell as it was.", "The formation energy leaves out zero-point energy, which matters with so much hydrogen.", "The cohesive energy is relative to free atoms, and not to free molecules.", "An organic compound can lie far above the hull and still keep, since its bonds change only over high barriers.", "The groups are judged by their atoms' distances, and leave out bonds to metals.", "A label such as C1 counts that element's sites, in the structure's order.", "The formation energy is relative to graphite, H₂ molecules, O₂ molecules and orthorhombic S₈.", "Our list of phases has no other structure of this formula, so none was compared.", "In a crystal of molecules, the gap in r²SCAN+rVV10 was typically 35 to 45% narrower than by G₀W₀ in our tests."], "values": {"formation_energy_eV_per_atom": -0.049, "energy_above_hull_meV_per_atom": 160, "cohesive_energy_eV_per_atom": 5.1, "band_gap_eV": 2.81, "gap_is_direct": false, "least_direct_gap_eV": 2.86, "density_g_per_cm3": 1.39, "volume_Å3_per_atom": 9.14, "magnetic_order": "none", "covalent_groups_of_non_metals_per_formula_unit": {"C20H18OS": 1}, "dimensions_of_bonding": 0, "is_polar": true, "nearest_neighbours_Å": {"C–H": 1.08, "C–O": 1.22, "C–C": 1.36, "C–S": 1.7}, "neighbours": {"C1 and C8": "1 H at 1.08 Å, 1 C at 1.36 to 1.38 Å and 1 S at 1.70 to 1.72 Å (C–C–S 111 to 112°)", "C2, C3, C7 and C13": "3 C at 1.36 to 1.50 Å", "C4": "1 O at 1.22 Å and 2 C at 1.47 and 1.52 Å", "C5, C6, C11 and C12": "1 H at 1.09 Å and 3 C at 1.50 to 1.55 Å", "C9, C14, C16, C17, C18 and C20": "1 H at 1.08 to 1.09 Å and 2 C at 1.36 to 1.43 Å (C–C–C 113 to 121°)", "C10, C15 and C19": "2 H at 1.09 Å (107 to 109° apart) and 2 C at 1.54 to 1.56 Å (C–C–C 95 to 103°)", "H1, H2, H3, H4, H5, H6, H7, H8, H9, H10, H11, H12, H13, H14, H15, H16, H17 and H18": "1 C at 1.08 to 1.09 Å", "O": "1 C at 1.22 Å", "S": "2 C at 1.70 and 1.72 Å (92° apart)"}, "lowest_mixture_of_other_formulas": [{"formula": "CH4", "space_group": "I-43m", "share_of_atoms": 0.5, "formation_energy_eV_per_atom": -0.258, "structure_is_from": "the Materials Project"}, {"formula": "C", "share_of_atoms": 0.4}, {"formula": "H2O", "space_group": "R-3", "share_of_atoms": 0.075, "formation_energy_eV_per_atom": -1.067, "structure_is_from": "the Materials Project"}, {"formula": "S", "share_of_atoms": 0.025}], "energy_above_that_mixture_meV_per_atom": 160}, "structure": {"cell": {"a": 9.086, "b": 9.273, "c": 9.687, "beta": 116.32}, "sites": [["C", "2a", 0.0305, 0, 0.0957], ["C", "2a", 0.0368, 0.6233, 0.7119], ["C", "2a", 0.0616, 0.5981, 0.8684], ["C", "2a", 0.0674, 0.6962, 0.498], ["C", "2a", 0.1119, 0.1533, 0.5635], ["C", "2a", 0.132, 0.1077, 0.4195], ["C", "2a", 0.1498, 0.6703, 0.665], ["C", "2a", 0.1639, 0.6332, 0.1328], ["C", "2a", 0.1744, 0.6738, 1.0023], ["C", "2a", 0.2116, 0.3556, 0.4776], ["C", "2a", 0.2297, 0.283, 0.6269], ["C", "2a", 0.2567, 0.2194, 0.4143], ["C", "2a", 0.3263, 0.6918, 0.759], ["C", "2a", 0.3368, 0.2366, 0.0585], ["C", "2a", 0.4071, 0.2267, 0.6926], ["C", "2a", 0.4028, 0.8172, 0.743], ["C", "2a", 0.4111, 0.11, 0.0441], ["C", "2a", 0.4221, 0.5882, 0.8665], ["C", "2a", 0.4255, 0.1821, 0.546], ["C", "2a", 0.4308, 0.34, 0.1652], ["H", "2a", 0.0876, 0.3948, 0.4054], ["H", "2a", 0.1214, 0.9261, 0.173], ["H", "2a", 0.1394, 0.0694, 0.651], ["H", "2a", 0.1766, -0.0026, 0.4239], ["H", "2a", 0.2018, 0.3486, 0.7057], ["H", "2a", 0.2293, 0.6738, 0.2487], ["H", "2a", 0.2064, 0.2541, 0.9881], ["H", "2a", 0.258, 0.7558, 1.0001], ["H", "2a", 0.2554, 0.2282, 0.3017], ["H", "2a", 0.2985, 0.4441, 0.4984], ["H", "2a", 0.3306, 0.8973, 0.6588], ["H", "2a", 0.3392, 0.0282, 0.9617], ["H", "2a", 0.3741, 0.4388, 0.1774], ["H", "2a", 0.3653, 0.4904, 0.8811], ["H", "2a", 0.4296, 0.1382, 0.7737], ["H", "2a", 0.4553, 0.0678, 0.5454], ["H", "2a", 0.4925, 0.3135, 0.7545], ["H", "2a", 0.4782, 0.7439, 0.4659], ["O", "2a", 0.1299, 0.7459, 0.4193], ["S", "2a", 0.0211, 0.4991, 0.096]], "relaxed_in": "r²SCAN+rVV10", "before_relaxation": {"source": "a measured one from the Crystallography Open Database", "space_group": "P2_1", "cell": {"a": 9.02, "b": 9.654, "c": 9.709, "beta": 115.06}, "sites": [["C", "2a", 0.0263, 0, 0.0995], ["C", "2a", 0.0379, 0.6297, 0.7097], ["C", "2a", 0.0597, 0.6005, 0.8656], ["C", "2a", 0.0735, 0.7061, 0.4993], ["C", "2a", 0.1057, 0.1631, 0.5627], ["C", "2a", 0.1302, 0.1147, 0.4214], ["C", "2a", 0.152, 0.6777, 0.6655], ["C", "2a", 0.1555, 0.6316, 0.1273], ["C", "2a", 0.1665, 0.6757, 0.999], ["C", "2a", 0.2112, 0.3536, 0.4743], ["C", "2a", 0.2243, 0.2872, 0.6231], ["C", "2a", 0.2572, 0.2199, 0.4144], ["C", "2a", 0.3287, 0.6994, 0.76], ["C", "2a", 0.3376, 0.2413, 0.056], ["C", "2a", 0.4013, 0.2306, 0.6904], ["C", "2a", 0.404, 0.825, 0.7552], ["C", "2a", 0.4106, 0.1151, 0.0522], ["C", "2a", 0.4234, 0.5947, 0.857], ["C", "2a", 0.424, 0.1841, 0.5461], ["C", "2a", 0.4308, 0.3458, 0.1518], ["H", "2a", 0.101, 0.3847, 0.408], ["H", "2a", 0.103, 0.9388, 0.166], ["H", "2a", 0.12, 0.0958, 0.636], ["H", "2a", 0.172, 0.023, 0.4288], ["H", "2a", 0.1962, 0.3413, 0.6881], ["H", "2a", 0.208, 0.6657, 0.224], ["H", "2a", 0.224, 0.2522, 0.991], ["H", "2a", 0.231, 0.7407, 0.997], ["H", "2a", 0.256, 0.2227, 0.317], ["H", "2a", 0.284, 0.4232, 0.4916], ["H", "2a", 0.341, 0.8954, 0.693], ["H", "2a", 0.346, 0.0357, 0.99], ["H", "2a", 0.378, 0.4398, 0.153], ["H", "2a", 0.3775, 0.5097, 0.8646], ["H", "2a", 0.413, 0.1587, 0.761], ["H", "2a", 0.446, 0.0847, 0.545], ["H", "2a", 0.479, 0.2978, 0.743], ["H", "2a", 0.488, 0.7298, 0.467], ["O", "2a", 0.1395, 0.7572, 0.4247], ["S", "2a", 0.0207, 0.4957, 0.0904]]}}, "measured": ["Measured at 110 K: a = 9.020 Å, b = 9.654 Å, c = 9.709 Å and β = 115.06° (Journal of Organic Chemistry, 2011; COD 4026417). The relaxed volume is 4.5% smaller. In the measured cell, the relaxed fractional coordinates put every atom but H within 0.14 Å of its measured place, and every H within 0.31 Å. A measured place of H is often rough, above all where it was found with X-rays, which hardly see H and put it too near the atom that it is bonded to."], "notes_on_the_results": {"notes": ["DFT reaches this structure both by itself and after a learned potential has taken the relaxation's first steps. No distortion of lower symmetry was looked for, except any that an order of spins or orbitals brings, so the crystal may be unstable against one.", "The strongest bonds, judged by their lengths, form separate C₂₀H₁₈OS groups, and the shortest contact between those is H–H at 2.14 Å. Between atoms other than H it is C–O at 3.11 Å.", "No moments survive from a start with parallel spins.", "The band gap is indirect, from the zone-boundary point k = (0, 0, 0.5) to the zone-boundary point k = (0.5, 0, −0.5). The least direct gap lies at a point near k = (0.29, 0.01, −0.49). Here k is in the reciprocal axes of the conventional cell."]}, "run_times": {"relaxation_and_ground_state": ["The learned potential PET-MAD, first guess at the structure, which DFT may not use (80 atoms): 61 s on 4 vCPUs (AMD EPYC).", "r²SCAN+rVV10 single point, 2 runs (80 atoms, 16 k-points, spin-polarised): 18 to 22 s each on 16 vCPUs (AMD EPYC).", "r²SCAN+rVV10 relaxation, 4 runs (80 atoms): from 27 s (16 k-points, 2 steps) to 49 s (16 k-points, 13 steps) on 16 vCPUs, summing to 2.3 min.", "r²SCAN+rVV10 single point with band energies, 3 runs (80 atoms, 16 k-points): from 28 s (bands at 15 k-points) to 39 s (bands at 36 k-points) on 16 vCPUs, summing to 99 s.", "Together these used 78 vCPU-minutes."]}}